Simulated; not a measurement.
{"formula": "BaZnCo2F8", "space_group": "P-1", "property": "magnetic ordering temperature, exchange couplings and magnons", "method": {"name": "r²SCAN+U (U = 2.3 eV on Co) fit to collinear orders' energies, with a classical Monte Carlo", "program": "The DFT code and UppASD 6.0.2", "known_error": "On oxides and fluorides with a U it was mostly too low, and came within a quarter of the measured ordering temperature for 7 of 9 in our first test but only 1 of 11 in a second, where it gave 0.1 to 2 times the measured one, and it was far too high for a ferromagnetic iodide."}, "notes": ["The couplings are from the energies of collinear orders, with the relaxed crystal held. 22 runs were made, in cells of up to 24 atoms. The k-meshes have 30 to 60 points.", "The magnons are from linear spin-wave theory without anisotropy.", "The Curie–Weiss temperature is much rougher than an ordering temperature, and can have the wrong sign where couplings compete.", "A coupling's neighbours are the number of such pairs that an atom of its first site has, on average.", "With the same couplings, quantum spins S would have mean-field and Curie–Weiss temperatures (S + 1)/S times as large as these classical ones.", "With a U the couplings and magnons may still be too strong. Classical spins order too low, which can hide that in the temperature.", "The remaining notes are on the crystal's structure and ground state.", "In our tests on five chlorides and bromides, the gap in r²SCAN with a U was up to 1.5 eV too narrow. We have tested no fluoride, whose gap may be several eV too narrow.", "r²SCAN+U can choose the wrong magnetic order, or give one to a crystal that really has none."], "structure": {"cell": {"a": 4.456, "b": 4.973, "c": 7.77, "alpha": 94.18, "beta": 92.9, "gamma": 93.1}, "sites": [["Ba", "1a", 0, 0, 0], ["Zn", "1b", 0, 0, 0.5], ["Co", "2i", 0.48, 0.5321, 0.6933], ["F", "2i", 0.1342, 0.2361, 0.3175], ["F", "2i", 0.1784, 0.2363, 0.7163], ["F", "2i", 0.3435, 0.7302, 0.4861], ["F", "2i", 0.4532, 0.7283, 0.9169]], "relaxed_in": "r²SCAN+U (U = 2.3 eV on Co)", "starting_structure": "a calculated one from the Alexandria database"}, "values": {"neel_temperature_K": 5.7, "mean_field_temperature_K": 15, "curie_weiss_temperature_K": 4.8, "model_keeps_the_order": true, "magnon_bandwidth_meV": 4.5, "fastest_magnon_speed_km_per_s": 0.57, "slowest_magnon_speed_km_per_s": 0.18, "mean_spins_with_what_they_induce_μB": {"Co": 3.0}, "chief_couplings": [{"pair": "Co–Co", "distance_Å": 3.01, "neighbours": 1, "spins": "parallel", "J_meV": 2.67}, {"pair": "Co–Co", "distance_Å": 4.46, "neighbours": 2, "spins": "opposed", "J_meV": -0.15}, {"pair": "Co–Co", "distance_Å": 4.8, "neighbours": 1, "spins": "opposed", "J_meV": -0.45}, {"pair": "Co–Co", "distance_Å": 4.97, "neighbours": 2, "spins": "parallel", "J_meV": 0.01}, {"pair": "Co–Co", "distance_Å": 5.08, "neighbours": 1, "spins": "opposed", "J_meV": -0.38}, {"pair": "Co–Co", "distance_Å": 5.72, "neighbours": 1, "spins": "parallel", "J_meV": -0.09}, {"pair": "Co–Co", "distance_Å": 6.4, "neighbours": 1, "spins": "opposed", "J_meV": -0.01}, {"pair": "Co–Co", "distance_Å": 6.5, "neighbours": 2, "spins": "opposed", "J_meV": -0.11}, {"pair": "Co–Co", "distance_Å": 7.02, "neighbours": 1, "spins": "opposed", "J_meV": -0.01}]}, "ground_state": {"method": "r²SCAN+U", "program": "dft", "energy_above_hull_meV_per_atom": 105, "magnetic_order": "antiferromagnetic"}, "notes_on_the_results": {"notes": ["They are fitted to E = −Σ J e·e over pairs of unit vectors, so a positive J favours parallel spins. There are 10 couplings, out to 7.0 Å, which take in those of longer bonds. Of the couplings, 1 is too small to tell from none, and taken as none. The fit has no separate term for 4 bonds within that reach, the shortest at 5.66 Å, so their couplings are either missing or taken in by others. The fit misses the energies by 0.00 meV per spin, where those energies span 3.7 meV per spin.", "All of one atom's couplings add up to: Co +3.95 meV. In such a sum each counts as positive where it favours this order. In the model, parallel spins lie 1.4 meV per spin above this order, with the structure held.", "In the model this order is stable against every small turn, so no spiral, canting or other order lies lower."]}, "run_times": {"this_property": ["r²SCAN+U single point, 20 runs (24 atoms, spin-polarised): from 9 s to 20 s (both of those: 36 k-points) on 16 vCPUs (AMD EPYC), summing to 4.8 min.", "r²SCAN+U single point, 2 runs (12 atoms, 60 k-points, spin-polarised): 21 to 35 s each on 4 vCPUs (AMD EPYC).", "UppASD, classical Heisenberg Monte Carlo temperature scan with the model's ground state and spin waves (4 spins and 24 couplings per cell, supercells of some thousands of spins): 14 s on 16 vCPUs (Intel Xeon).", "Together these used 85 vCPU-minutes."]}}